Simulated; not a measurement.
{"formula": "Ba7BiTe5", "space_group": "Cmcm", "property": "Bader charges", "method": {"name": "r²SCAN+rVV10, with Bader's analysis of the density", "program": "our DFT code", "known_error": "In our tests on over 100 crystals, our DFT code's and VASP's mean charges of an element differed by 0.01 e in the median, and by about 0.3 e at most, in perchlorates, where our DFT code's match a calculation with all the electrons."}, "notes": ["Sites are numbered by element in the order of the structure's list, and are given only where an element's atoms differ by 0.05 e or more.", "A Bader charge is not an oxidation state: in a salt it's usually smaller, and in an alloy it also counts how the atoms share the space.", "Our own script averages the atoms' charges, and gives any maximum of the density on a bond between two like atoms of a non-metal or metalloid to those atoms.", "Electrons between the atoms, as in an electride, count as an atom's unless the density has a maximum there.", "The values leave out spin–orbit coupling.", "The remaining notes are on the crystal's structure and ground state.", "r²SCAN+rVV10 can give a metal moments that are too large, or that the real one lacks, and can choose the wrong order."], "caution": "The crystal's structure or ground state is in some doubt; see the notes after the results.", "structure": {"cell": {"a": 4.962, "b": 16.176, "c": 29.049}, "sites": [["Ba", "4c", 0, 0.4565, 0.25], ["Ba", "8f", 0, 0.0892, 0.6108], ["Ba", "8f", 0, 0.186, 0.1815], ["Ba", "8f", 0, 0.3631, 0.5356], ["Bi", "4c", 0, 0.7986, 0.25], ["Te", "4a", 0, 0, 0], ["Te", "8f", 0, 0.2743, 0.074], ["Te", "8f", 0, 0.4522, 0.6433]], "relaxed_in": "r²SCAN+rVV10", "starting_structure": "a calculated one from the Alexandria database"}, "values": {"mean_charges_e": {"Ba": 1.3, "Bi": -1.9, "Te": -1.44}, "charges_of_unlike_sites_e": {"Ba1": 1.21, "Ba2": 1.39, "Ba3": 1.15, "Ba4": 1.4}, "mean_basin_volumes_Å3": {"Ba": 33.2, "Bi": 70.4, "Te": 56.0}}, "ground_state": {"method": "r²SCAN+rVV10", "program": "our DFT code", "energy_above_hull_meV_per_atom": 40, "magnetic_order": "ferromagnetic", "kind_of_order_is_decided_in_this_method": false}, "notes_on_the_results": {"notes": ["The remaining notes are on the crystal's structure and ground state.", "The magnetic order is undecided, since a rougher run with opposed spins, which are slight within the atomic spheres, ended near or below parallel spins and wasn't followed up.", "The ground state's bands, in r²SCAN+rVV10, touch or overlap only slightly, and that functional can close a real gap."]}, "run_times": {"this_property": ["Our DFT code, r²SCAN+rVV10 single point with Bader charges (26 atoms, 80 k-points, spin-polarised): 3.9 min on 16 vCPUs (Intel Xeon)."]}}